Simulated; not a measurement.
{"formula": "CsPO2S", "space_group": "P-1", "property": "effective masses", "method": {"name": "r²SCAN+rVV10 without spin–orbit coupling or phonons, as the bare bands' conductivity masses, averaged over each edge's carriers at 300 K", "program": "The DFT code and BoltzTraP2 26.3.1", "known_error": "We have no test on bands as narrow as its holes', whose masses depend strongly on the functional, and whose real carriers often hop as small polarons, while in our tests the electrons' masses of 12 semiconductors were 8% off HSE06's."}, "notes": ["A carrier's mass is the harmonic mean over directions.", "The distance to the next band is the least at one k-point, among the states within 0.1 eV of the edge.", "A density-of-states mass gives the effective density of states at 300 K, and can lie under the conductivity mass where a band isn't parabolic.", "The remaining notes are on the crystal's structure and ground state.", "The gap in r²SCAN+rVV10 is typically 20 to 30% too narrow, by our tests."], "values": {"electron_mass_mₑ": 0.5, "electron_masses_by_direction_mₑ": {"at 19° from the normal to the ab plane": 0.42, "at 19° from the normal to the ac plane": 0.46, "at 7° from a": 0.69}, "electron_density_of_states_mass_mₑ": 0.49, "effective_density_of_conduction_states_at_300_K_per_cm3": 8.7e+18, "conduction_bottom_at": "Γ", "distance_to_the_next_conduction_band_eV": 0.61, "hole_mass_mₑ": 6.8, "hole_masses_by_direction_mₑ": {"at 20° from [10−1]": 5.2, "at 19° from [011]": 6.0, "at 9° from [1−11]": 12}, "hole_density_of_states_mass_mₑ": 6.0, "effective_density_of_valence_states_at_300_K_per_cm3": 3.7e+20, "valence_top_at": "Γ", "distance_to_the_next_valence_band_eV": 0.0}, "structure": {"cell": {"a": 7.616, "b": 7.843, "c": 8.548, "alpha": 83.96, "beta": 65.77, "gamma": 76.32}, "sites": [["Cs", "2i", 0.1475, 0.168, 0.129], ["Cs", "2i", 0.3387, 0.6368, 0.3411], ["P", "2i", 0.2129, 0.197, 0.5832], ["P", "2i", 0.4232, 0.9065, 0.7322], ["O", "2i", 0.0845, 0.1873, 0.4945], ["O", "2i", 0.2425, 0.0073, 0.6792], ["O", "2i", 0.4369, 0.2001, 0.4456], ["O", "2i", 0.4799, 0.965, 0.2368], ["S", "2i", 0.1388, 0.3915, 0.7403], ["S", "2i", 0.3218, 0.7359, 0.9126]], "relaxed_in": "r²SCAN+rVV10", "starting_structure": "a calculated one from the Materials Project"}, "ground_state": {"method": "r²SCAN+rVV10", "program": "dft", "energy_above_hull_meV_per_atom": 15, "magnetic_order": "none"}, "run_times": {"this_property": ["r²SCAN+rVV10 single point with band energies, 5 runs (20 atoms, 3×3×3 k-mesh): from 13 s (bands at 71 k-points) to 31 s (bands at 293 k-points) on 16 vCPUs (AMD EPYC), summing to 1.9 min.", "BoltzTraP2, band interpolation and Boltzmann transport (20 atoms, 7 bands, 606 irreducible k-points): 6 s on 4 vCPUs (Intel Xeon).", "Together these used 30 vCPU-minutes."]}}